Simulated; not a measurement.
{"formula": "ScTaO4", "space_group": "C2/c", "property": "spin–orbit splittings at the band edges", "method": {"name": "r²SCAN with spin–orbit coupling", "program": "dft", "known_error": "In our tests on 11 semiconductors with no atom heavier than tellurium, r²SCAN's split-off energies were typically 5% under the measured ones (in Carrier and Wei, arXiv:cond-mat/0403409), while its gaps are usually too narrow, and its spin splittings have had only one test against measurement (Sakano et al., arXiv:1205.3005)."}, "notes": ["The bands, and so the gap, were made self-consistent with spin–orbit coupling, with no atom moved.", "The crystal has an inversion, which with time reversal keeps every level twofold, so no band's spins are split.", "Coordinates of k are in the reciprocal axes of the conventional cell.", "The remaining notes are on the crystal's structure and ground state.", "In a wide-gap oxide of Ti, V, Nb, Ta, Mo or W, the gap in r²SCAN is typically 0 to 15% below the measured edge of absorption, by our tests."], "structure": {"cell": {"a": 6.764, "b": 10.605, "c": 4.931, "beta": 131.73}, "sites": [["Sc", "4e", 0, 0.1337, 0.25], ["Ta", "4e", 0, 0.6047, 0.25], ["O", "8f", 0.1758, 0.2876, 0.67], ["O", "8f", 0.2486, 0.4665, 0.2367]], "relaxed_in": "r²SCAN", "starting_structure": "a calculated one from the Alexandria database"}, "values": {"r²SCAN_gap_without_the_coupling_eV": 4.27, "r²SCAN_gap_with_the_coupling_eV": 4.26, "valence_top_at": "near k = (0.17, 0, −0.14)", "conduction_bottom_at": "near k = (0.08, 0, 0.39)", "valence_spin_splitting_meV": 0, "valence_spin_splitting_coefficient_α_eV_Å": 0, "conduction_spin_splitting_meV": 0, "conduction_spin_splitting_coefficient_α_eV_Å": 0}, "ground_state": {"method": "r²SCAN", "program": "dft", "energy_above_hull_meV_per_atom": 52, "magnetic_order": "none"}, "notes_on_the_results": {"notes": ["Without the coupling, neither edge is a threefold level that lies clear of the other bands, so no split-off energy is given.", "The remaining notes are on the crystal's structure and ground state.", "The crystal lies 52 meV per atom above another structure of this formula, one from the Materials Project in space group P2/c."]}, "run_times": {"this_property": ["r²SCAN+SOC single point with band energies (12 atoms, 75 k-points, with a search for the band edges over many further k-points): 15 s on 16 vCPUs (AMD EPYC)."]}}